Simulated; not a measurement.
{"formula": "Rh2PtB2", "space_group": "Cc", "property": "Bader charges", "method": {"name": "r²SCAN, with Bader's analysis of the density", "program": "our DFT code", "known_error": "In our tests on over 100 crystals, our DFT code's and VASP's mean charges of an element differed by 0.01 e in the median, and by about 0.3 e at most, in perchlorates, where our DFT code's match a calculation with all the electrons."}, "notes": ["A Bader charge is not an oxidation state: in a salt it's usually smaller, and in an alloy it also counts how the atoms share the space.", "Our own script averages the atoms' charges, and gives any maximum of the density on a bond between two like atoms of a non-metal or metalloid to those atoms.", "Electrons between the atoms, as in an electride, count as an atom's unless the density has a maximum there.", "The values leave out spin–orbit coupling."], "values": {"mean_charges_e": {"Rh": -0.06, "Pt": -0.32, "B": 0.22}, "mean_basin_volumes_Å3": {"Rh": 14.4, "Pt": 16.4, "B": 6.0}}, "structure": {"cell": {"a": 9.365, "b": 5.36, "c": 5.515, "beta": 124.2}, "sites": [["Rh", "4a", 0, 0.0727, 0], ["Rh", "4a", 0.1765, 0.3975, 0.5004], ["Pt", "4a", 0.3547, 0.0718, 0.9989], ["B", "4a", 0.1027, 0.2477, 0.7827], ["B", "4a", 0.2468, 0.2569, 0.2184]], "relaxed_in": "r²SCAN", "starting_structure": "a calculated one from the Alexandria database"}, "ground_state": {"method": "r²SCAN", "program": "our DFT code", "energy_above_hull_meV_per_atom": 86, "magnetic_order": "none"}, "run_times": {"this_property": ["Our DFT code, r²SCAN single point with Bader charges (10 atoms, 9×9×9 k-mesh): 21 s on 16 vCPUs (AMD EPYC)."]}}